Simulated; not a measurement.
{"formula": "CsPuSnCl6", "space_group": "P312", "property": "magnetic ground state among collinear orders", "method": {"name": "r²SCAN+U (U = 1 eV on Pu)", "program": "dft", "known_error": "Our tests don't give its error for the magnetic order of a compound of Np or Pu, and it can choose the wrong order, or give one to a crystal that really has none."}, "notes": ["The moments are spins alone, and a site's is that within a sphere whose radius is about 0.4 of its atom's shortest bond.", "The values with spin–orbit coupling rest on a further run, with no atom moved and the spins started along c. All the others leave it out. A small change in an actinide's spin doesn't show that the coupling matters little.", "The moments on plutonium are the spins alone, without the orbital moment, which opposes the spin and is usually as large or larger. The real moments on plutonium, and their order, may be quite different, or they may vanish. With five 5f electrons plutonium's real moment is about 1 μB at most, and with six it is zero, so a larger spin here doesn't mean a larger real moment.", "With spin–orbit coupling a gap in r²SCAN+U is usually too narrow, so it needn't be nearer the real one than the gap without."], "caution": "Some of these results are doubtful; see the notes after them.", "structure": {"cell": {"a": 7.381, "c": 7.435}, "sites": [["Cs", "1a", 0, 0, 0], ["Pu", "1d", "1/3", "2/3", 0.5], ["Sn", "1f", "2/3", "1/3", 0.5], ["Cl", "6l", 0.0108, 0.38, 0.2913]], "relaxed_in": "r²SCAN+U (U = 1 eV on Pu)", "starting_structure": "a calculated one from the Alexandria database"}, "values": {"magnetic_order": "ferromagnetic", "kind_of_order_is_decided_in_this_method": false, "net_moment_μB_per_formula_unit": 5.0, "magnetisation_T": 0.17, "site_moments_μB": {"Pu": 4.72}, "with_spin_orbit": {"sizes_of_spin_moments_μB": {"Pu": 4.56}, "net_spin_moment_μB_per_formula_unit": 4.85}, "without_it_on_the_same_k_points": {"sizes_of_spin_moments_μB": {"Pu": 4.72}, "net_spin_moment_μB_per_formula_unit": 5.0}, "list_of_orders": [{"order": "parallel spins", "energy_meV_per_magnetic_atom": 0}, {"order": "spins opposed in none of the Pu–Pu pairs at 7.27 Å and 1/3 at 7.44 Å", "energy_meV_per_magnetic_atom": 0.1}, {"order": "spins opposed in none of the Pu–Pu pairs at 7.27 Å and all at 7.44 Å", "energy_meV_per_magnetic_atom": 0.1}, {"order": "spins opposed in none of the Pu–Pu pairs at 7.27 Å and 2/3 at 7.44 Å", "energy_meV_per_magnetic_atom": 0.1}, {"order": "spins opposed in all of the Pu–Pu pairs at 7.27 Å and 1/3 at 7.44 Å", "energy_meV_per_magnetic_atom": 0.1}]}, "ground_state": {"method": "r²SCAN+U", "program": "dft", "energy_above_hull_meV_per_atom": 37}, "notes_on_the_results": {"notes": ["By their coarse meshes of k-points, the list's energies can be several meV off.", "The magnetic order is undecided, since the lowest states are too close to rank with confidence. One of them has opposed spins and no net moment, and the values are for another. The spins lie 7.3 Å or more apart and hardly couple, so they would be paramagnetic at all but the lowest temperatures.", "This is the lowest state found from six collinear starts. The list's distances and energies, per Pu, are from rougher runs with fewer k-points, on the structure relaxed from parallel spins. With the full k-points, and relaxed only where that promised a gain, the best other state lies within 0.1 meV per Pu of it. The list leaves out further states, from +0.1 up.", "An order of the f orbitals strains the crystal by up to 1.9% and shifts atoms by up to 0.10 Å, which is averaged out in the structure that is given. Before that averaging, Pu has 6 Cl (2 at 2.72, 2 at 2.74 and 2 at 2.76 Å).", "The electrons with a U may settle in several states, and this is the lowest that a search found in this cell. The orbitals with a U have less symmetry than the starting structure, and the atoms were free to follow. An order of f orbitals can distort a crystal far more here than it really does. A run that starts from free atoms' orbitals, with high parallel spins, ends instead in a metal. That lies 59 meV per atom above the lowest state that a search of the orbitals finds, with both on a starting guess that a learned potential had relaxed and DFT hadn't."]}}